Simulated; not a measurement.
{"formula": "CsTlZnBr4", "space_group": "P2_1/m", "property": "refractive index and optical absorption", "method": {"name": "r²SCAN with spin–orbit coupling, by independent particles, with the shift that would give HSE06's gap without the coupling, and without excitons, local fields or phonons", "program": "dft", "known_error": "In our tests it missed 15 measured gaps of compounds of Tl, Pb or Bi by 0.4 eV on average, mostly too low, and eight refractive indices were 4% too high."}, "notes": ["Each transition is smeared by 0.1 eV, which limits how well an onset is placed.", "In our tests on five halides of Tl or Pb, HSE06's gap with the coupling was 0.4 to 1.0 eV narrower than the measured one.", "The remaining notes are on the crystal's structure and ground state.", "Without spin–orbit coupling, the gap in r²SCAN+rVV10 of a halide of Tl or Pb is typically about 10% too narrow.", "With spin–orbit coupling a gap in r²SCAN+rVV10 is usually too narrow, so it needn't be nearer the real one than the gap without."], "values": {"refractive_index_at_long_wavelengths": 1.92, "electronic_permittivity": 3.68, "refractive_index_at_589_nm": 1.98, "refractive_index_at_589_nm_by_polarisation": {"along b": 1.94, "at 44° from a": 1.98, "at 21° from c": 2.0}, "birefringence_at_long_wavelengths": 0.052, "birefringence_at_589_nm": 0.059, "abbe_number": 22, "onset_of_direct_absorption_at_1_per_μm_eV": 4.22, "onset_above_band_gap_eV": 0.16, "onset_of_direct_absorption_at_10_per_μm_eV": 4.55, "direct_absorption_at_589_nm_per_μm": 0, "efficiency_of_an_ideal_solar_cell_0.5_μm_thick_by_direct_absorption_percent": 0.0}, "structure": {"cell": {"a": 6.661, "b": 7.456, "c": 10.356, "beta": 112.98}, "sites": [["Cs", "2e", 0.1719, 0.25, 0.4051], ["Tl", "2e", 0.3107, 0.25, 0.9712], ["Zn", "2e", 0.6691, 0.25, 0.7874], ["Br", "2e", 0.8702, 0.25, 0.0387], ["Br", "2e", 0.8922, 0.25, 0.6548], ["Br", "4f", 0.442, 0.5119, 0.7308]], "relaxed_in": "r²SCAN+rVV10", "starting_structure": "a calculated one from the Alexandria database"}, "ground_state": {"method": "r²SCAN+rVV10", "program": "dft", "energy_above_hull_meV_per_atom": 0, "magnetic_order": "none"}, "notes_on_the_results": {"notes": ["Every transition is moved up by 0.45 eV, which without the coupling would make the least direct gap 4.52 eV, as in HSE06. The coupling narrows r²SCAN's least direct gap by 0.41 eV, to 3.66 eV, which the shift makes 4.11 eV. It narrows r²SCAN's band gap by 0.39 eV, and the same change turns the 4.45 eV in HSE06 into 4.06 eV.", "Some polarisation reaches 1 per μm at 4.13 eV, and at 4.37 eV all of them do, a spread of 0.24 eV. The first polarisation lies along a and the last along b, 90° apart.", "Up to 11 eV, the mean ε₂, smoothed by 0.1 eV, has peaks of 4.3 at 6.5 eV and 4.5 at 8.3 eV.", "Without the coupling, by the same functional and shift, absorption would reach 1 per μm at 4.57 eV, which is 0.12 eV above its band gap of 4.45 eV; the spread between polarisations would be 0.60 eV; the index at 589 nm would be 1.96; the Abbe number would be 24.5; a film's efficiency would be 0.0%."]}, "run_times": {"this_property": ["r²SCAN single point (14 atoms, 24 k-points): 14 s on 4 vCPUs (Intel Xeon).", "r²SCAN single point (14 atoms, 90 k-points): 7 s on 16 vCPUs (AMD EPYC).", "r²SCAN single point with band energies, 3 runs (14 atoms, 24 k-points): from 6 s (bands at 43 k-points) to 8 s (bands at 77 k-points) on 16 vCPUs (AMD EPYC), summing to 21 s.", "HSE06 single point with band energies (14 atoms, 12 k-points, bands at 8 k-points): 38 s on 16 vCPUs (Intel Xeon).", "r²SCAN+SOC single point with band energies (14 atoms, 24 k-points, with a search for the band edges over many further k-points): 27 s on 16 vCPUs (Intel Xeon).", "r²SCAN+SOC single point with independent-particle optics (14 atoms, 60 k-points, 480-point k-mesh for the optics, 288 bands): 5.1 min on 16 vCPUs (AMD EPYC).", "r²SCAN single point with independent-particle optics (14 atoms, 60 k-points, 480-point k-mesh for the optics, 144 bands): 87 s on 16 vCPUs (Intel Xeon).", "r²SCAN single point with independent-particle optics (14 atoms, 40 k-points, 144 bands, k·p interpolation between the k-points): 2.2 min on 4 vCPUs (Intel Xeon).", "Together these used 2.3 vCPU-hours."]}}